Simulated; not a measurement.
{"material": "amorphous SiO₂/largely crystalline HfO₂ with an oxide layer of 50% Be and 50% Sn", "family": "dipole layers between amorphous silica and largely crystalline hafnia", "design": {"dopant": "Sn", "codopant": "Be", "share": 50}, "added_cations_1e14_per_cm2": {"Be": 3.63, "Sn": 3.63}, "method": "Learned potentials made this structure. NEP89 quenched the two films, and PET-MAD relaxed them, and then, with every mass set to 25 u, melted the middle of the stack at 5000 K, held it at 3200 K for 4.5 ps, cooled it to 1400 K in 9 ps and then to 100 K, and relaxed it. r²SCAN at 500 eV (PAW, Γ point, dipole correction) then relaxed it for up to 12 steps, towards 0.12 eV/Å. Atoms tagged 0 stayed where the potentials put them, and those tagged 2 moved as one body. The undoped stacks' and crystalline oxides' values were calculated beforehand in the DFT code, with the same PAW files. A threshold shift is the vacuum step of a blank, which is the same stack with a layer of HfO₂, less this stack's.", "check_against_measurements": "This method missed its check: for six elements, differences between mean shifts were 0.32 V off, where 0.25 was allowed and predicting no change gives 0.44. That supports a large change's direction, and not its size. The other quantities are unchecked. No measured shift was compared for Be. No measured shift was compared for Sn.", "limits": "There is no silicon channel, gate metal or fixed charge, and the layer was put at the interface by hand. The potentials have no explicit long-range electrostatics. PET-MAD's energies favour large dipoles more than r²SCAN's do, so it probably exaggerates differences between layers. The slab's free faces can set its gap. The melt's height is fixed by an assumed volume for each oxide, which the added thickness mostly repeats.", "note": "This is one small glass. Its step scatters from glass to glass by 0.6 to 1.2 V, depending on the layer, so only the mean of many is a prediction. A state's shares are as the DFT code divides it among the atoms, and another division would give other shares.", "zero_of_the_shifts": "The blank only adds HfO₂ to HfO₂, which should shift nothing, yet its vacuum step lies 0.26 ± 0.05 V from that of the stack with no layer, for an unknown cause. So the zero of these shifts is unsure by about that much, and those from the blank were mostly more negative than the measured ones.", "threshold_shift_of_all_cells_V": {"mean": -0.002, "standard_error": 0.074, "cells": 120, "mean_from_the_stack_with_no_layer": 0.257}, "r2SCAN": {"vacuum_step_hafnia_less_silica_eV": -0.759, "slab_gap_eV": 2.855, "highest_filled_state_shares": {"Si": 0.0, "O": 0.93, "Hf": 0.07, "Be": 0.0, "Sn": 0.0}, "lowest_empty_state_shares": {"Si": 0.05, "O": 0.55, "Hf": 0.01, "Be": 0.01, "Sn": 0.38}, "threshold_shift_V": -1.262, "largest_force_left_eV_per_angstrom": 0.399, "dopants": {"Be": {"effective_coordination_number": 2.96, "oxygen_bond_angstrom": 1.556, "share_of_its_oxygens_on_Si": 0.58, "share_of_its_oxygens_on_Hf": 0.33}, "Sn": {"effective_coordination_number": 4.22, "oxygen_bond_angstrom": 1.974, "share_of_its_oxygens_on_Si": 0.73, "share_of_its_oxygens_on_Hf": 0.2}}, "Si_O_Si_bridges": 39, "oxygens_on_one_Si": 18, "O_O_bonds": 0}, "structure_from_the_learned_potentials": {"cell_angstrom": [10.5, 10.5, 28.0], "elements": "Si O O Si O O Si O O O O O O O O O O O Si Si O Si O O O O Si Si O O Si O O Si Si O Si O Si Si O O O O Si Si O O O O O O O Si Si O O O Si Si Si O O Si O O O Si O O O Si O Hf Hf O Hf O O O Hf O O Hf O O O O O O Hf Hf Hf O O O O Hf O Hf Hf O O Hf Hf O O Hf O Hf Hf O Hf O Hf O Hf O O O O O Hf O O Hf O O O Hf O O O O O O O O O O O Hf O Hf O Be Be O Sn Sn O O O Sn Be O Be O O O O Sn O O", "tags": "11011001011100100110111101100100010001010000011110010010001101101000101011122212211221222112121122221112122112222112111122112212112121122122111211111111111111111111", "positions_angstrom": [[6.694, 3.567, 14.627], [3.411, 6.915, 9.421], [6.627, 9.704, 5.202], [9.989, 1.113, 10.862], [2.232, 9.718, 15.507], [6.718, 4.893, 7.396], [4.509, 2.993, 8.109], [5.892, 2.889, 8.912], [7.6, 8.615, 7.494], [7.477, 6.881, 13.421], [4.269, 8.044, 11.535], [7.408, 9.453, 10.092], [5.556, 5.339, 5.059], [1.045, 4.351, 5.72], [4.321, 9.598, 9.549], [8.348, 3.036, 8.06], [1.243, 9.675, 5.333], [2.228, 5.426, 12.385], [9.733, 6.424, 10.024], [0.204, 8.68, 6.11], [3.143, 0.359, 12.43], [7.601, 10.089, 11.601], [4.401, 4.485, 11.206], [1.894, 9.475, 10.063], [4.457, 6.346, 7.179], [8.491, 0.946, 11.476], [4.511, 8.0, 9.941], [7.862, 9.688, 6.279], [9.864, 2.401, 6.023], [7.057, 4.479, 10.251], [4.021, 10.445, 8.219], [7.293, 3.114, 5.611], [2.915, 6.08, 5.086], [0.523, 3.674, 9.527], [3.371, 5.82, 8.241], [4.822, 3.277, 6.53], [7.117, 3.914, 8.64], [10.073, 10.431, 9.711], [1.555, 5.878, 5.975], [2.424, 6.393, 13.644], [3.652, 4.265, 8.659], [3.831, 10.454, 5.098], [1.917, 5.953, 7.557], [3.85, 1.557, 8.308], [6.113, 4.17, 6.057], [2.906, 4.132, 11.654], [5.923, 7.5, 9.363], [0.025, 9.266, 17.088], [6.522, 1.952, 14.21], [1.891, 1.73, 5.951], [5.171, 9.845, 7.237], [1.822, 3.834, 10.458], [8.015, 0.734, 6.768], [0.844, 2.901, 6.456], [8.301, 8.247, 13.804], [9.223, 9.119, 5.601], [2.683, 10.059, 7.383], [0.941, 3.118, 8.069], [0.489, 9.15, 9.326], [7.35, 8.213, 9.049], [2.395, 0.167, 5.897], [10.271, 5.104, 9.264], [8.541, 9.028, 12.398], [8.362, 2.306, 6.589], [0.193, 7.705, 10.029], [4.749, 7.971, 5.18], [0.517, 7.113, 5.718], [4.431, 6.442, 5.564], [8.358, 6.966, 9.349], [0.293, 8.938, 7.717], [10.027, 2.604, 10.213], [5.069, 9.499, 5.638], [5.38, 7.36, 19.202], [6.284, 1.851, 18.735], [8.983, 0.043, 17.781], [3.696, 9.041, 21.122], [4.813, 7.293, 21.41], [6.178, 0.29, 22.883], [2.231, 3.915, 18.798], [3.694, 5.546, 21.122], [4.811, 0.292, 21.408], [2.549, 7.104, 19.354], [5.035, 9.151, 17.114], [7.477, 9.035, 22.511], [3.696, 2.044, 21.12], [10.34, 7.213, 19.288], [8.946, 5.539, 21.122], [6.222, 2.036, 20.924], [8.621, 0.286, 22.933], [5.319, 4.076, 15.299], [0.913, 8.248, 15.495], [2.228, 9.04, 22.515], [1.071, 5.652, 18.796], [3.372, 3.794, 22.934], [4.566, 5.594, 17.527], [4.996, 3.646, 19.214], [8.621, 3.784, 22.932], [4.811, 3.794, 21.408], [8.626, 7.288, 22.939], [7.473, 2.035, 22.509], [3.487, 0.161, 16.711], [0.288, 4.943, 16.96], [2.809, 9.45, 18.203], [2.225, 2.042, 22.51], [3.758, 7.505, 17.822], [0.929, 3.792, 22.884], [8.948, 9.035, 21.121], [1.046, 8.796, 18.812], [7.987, 3.761, 15.572], [10.065, 7.287, 21.414], [10.061, 3.787, 21.409], [0.976, 9.031, 20.931], [7.476, 5.536, 22.511], [0.071, 0.231, 19.236], [6.339, 9.215, 18.816], [3.377, 7.294, 22.941], [0.83, 2.245, 18.738], [9.777, 2.074, 17.486], [5.065, 0.279, 19.33], [7.68, 0.423, 19.304], [6.224, 9.034, 20.927], [6.184, 7.288, 22.884], [3.702, 3.496, 17.499], [10.213, 3.961, 19.271], [6.179, 3.79, 22.882], [2.225, 5.542, 22.514], [1.245, 6.189, 14.768], [0.972, 2.036, 20.926], [5.553, 2.12, 11.3], [8.897, 4.119, 17.309], [6.224, 5.537, 20.926], [1.767, 7.19, 17.096], [0.974, 5.536, 20.928], [7.418, 3.509, 18.589], [4.861, 1.851, 17.189], [3.372, 0.293, 22.933], [8.945, 2.035, 21.118], [7.826, 5.781, 17.721], [0.934, 7.287, 22.889], [0.93, 0.292, 22.884], [7.957, 8.847, 17.859], [6.246, 5.35, 18.744], [9.73, 8.089, 14.51], [10.062, 0.286, 21.409], [2.878, 2.786, 12.601], [5.559, 3.551, 10.884], [1.427, 5.155, 15.903], [1.964, 7.969, 13.302], [7.63, 5.506, 12.033], [4.938, 1.238, 12.859], [4.57, 0.365, 14.782], [2.326, 1.732, 17.451], [6.267, 10.253, 12.506], [6.472, 0.205, 15.28], [2.061, 1.501, 12.306], [0.696, 0.992, 11.916], [4.09, 4.985, 15.157], [6.884, 4.12, 13.098], [9.444, 5.944, 11.547], [7.311, 0.915, 16.889], [7.435, 9.102, 14.887], [2.629, 9.086, 11.833], [3.853, 6.242, 14.339], [2.793, 4.389, 15.924]]}, "structure_after_r2SCAN": {"cell_angstrom": [10.5, 10.5, 28.0], "elements": "Si O O Si O O Si O O O O O O O O O O O Si Si O Si O O O O Si Si O O Si O O Si Si O Si O Si Si O O O O Si Si O O O O O O O Si Si O O O Si Si Si O O Si O O O Si O O O Si O Hf Hf O Hf O O O Hf O O Hf O O O O O O Hf Hf Hf O O O O Hf O Hf Hf O O Hf Hf O O Hf O Hf Hf O Hf O Hf O Hf O O O O O Hf O O Hf O O O Hf O O O O O O O O O O O Hf O Hf O Be Be O Sn Sn O O O Sn Be O Be O O O O Sn O O", "tags": "11011001011100100110111101100100010001010000011110010010001101101000101011122212211221222112121122221112122112222112111122112212112121122122111211111111111111111111", "positions_angstrom": [[6.585, 3.217, 14.406], [3.414, 6.887, 9.438], [6.627, 9.704, 5.202], [9.933, 1.08, 10.867], [2.017, 9.159, 15.304], [6.718, 4.893, 7.396], [4.509, 2.993, 8.109], [5.887, 2.876, 8.93], [7.6, 8.615, 7.494], [7.113, 6.875, 13.155], [4.276, 7.96, 11.532], [7.521, 9.321, 10.031], [5.556, 5.339, 5.059], [1.045, 4.351, 5.72], [4.307, 9.553, 9.526], [8.348, 3.036, 8.06], [1.243, 9.675, 5.333], [2.58, 5.059, 12.464], [9.685, 6.365, 10.04], [0.204, 8.68, 6.11], [2.944, -0.016, 12.418], [7.638, 9.929, 11.543], [4.525, 4.048, 11.148], [1.87, 9.329, 10.082], [4.457, 6.346, 7.179], [8.425, 0.849, 11.431], [4.53, 7.976, 9.938], [7.862, 9.688, 6.279], [9.864, 2.401, 6.023], [7.176, 4.461, 10.175], [4.021, 10.445, 8.219], [7.293, 3.114, 5.611], [2.915, 6.08, 5.086], [0.565, 3.596, 9.571], [3.371, 5.82, 8.241], [4.822, 3.277, 6.53], [7.117, 3.914, 8.64], [10.119, 10.454, 9.677], [1.555, 5.878, 5.975], [2.409, 5.982, 13.738], [3.652, 4.265, 8.659], [3.831, 10.454, 5.098], [1.917, 5.953, 7.557], [3.85, 1.557, 8.308], [6.113, 4.17, 6.057], [3.039, 3.76, 11.642], [5.933, 7.447, 9.367], [-0.208, 8.634, 16.861], [6.27, 1.633, 13.952], [1.891, 1.73, 5.951], [5.171, 9.845, 7.237], [1.897, 3.583, 10.492], [8.015, 0.734, 6.768], [0.844, 2.901, 6.456], [8.192, 8.032, 13.635], [9.223, 9.119, 5.601], [2.683, 10.059, 7.383], [0.941, 3.118, 8.069], [0.448, 9.111, 9.336], [7.378, 8.098, 9.006], [2.395, 0.167, 5.897], [10.429, 5.088, 9.394], [8.621, 8.899, 12.328], [8.362, 2.306, 6.589], [0.061, 7.709, 10.068], [4.749, 7.971, 5.18], [0.517, 7.113, 5.718], [4.431, 6.442, 5.564], [8.376, 6.824, 9.184], [0.293, 8.938, 7.717], [9.999, 2.577, 10.226], [5.069, 9.499, 5.638], [5.144, 6.67, 18.914], [6.098, 1.207, 18.492], [8.748, -0.602, 17.515], [3.493, 8.352, 20.867], [4.61, 6.604, 21.156], [5.976, -0.399, 22.628], [2.008, 3.219, 18.6], [3.492, 4.857, 20.868], [4.608, -0.397, 21.153], [2.374, 6.412, 19.07], [4.807, 8.462, 16.873], [7.274, 8.346, 22.257], [3.493, 1.355, 20.866], [10.138, 6.529, 19.038], [8.744, 4.85, 20.868], [6.02, 1.347, 20.67], [8.418, -0.403, 22.678], [5.241, 3.767, 15.032], [0.688, 7.676, 15.314], [2.025, 8.351, 22.26], [0.897, 4.997, 18.561], [3.169, 3.105, 22.68], [4.378, 4.943, 17.159], [4.771, 2.984, 18.924], [8.418, 3.095, 22.677], [4.608, 3.106, 21.154], [8.423, 6.599, 22.684], [7.27, 1.346, 22.254], [3.33, -0.494, 16.489], [0.091, 4.292, 16.728], [2.598, 8.798, 17.962], [2.023, 1.353, 22.256], [3.533, 6.879, 17.479], [0.727, 3.103, 22.63], [8.745, 8.346, 20.867], [0.846, 8.12, 18.576], [7.861, 3.163, 15.379], [9.862, 6.598, 21.159], [9.858, 3.098, 21.154], [0.774, 8.342, 20.676], [7.273, 4.847, 22.257], [-0.162, -0.447, 18.987], [6.111, 8.543, 18.57], [3.174, 6.605, 22.686], [0.616, 1.555, 18.507], [9.608, 1.418, 17.233], [4.842, -0.367, 19.037], [7.462, -0.265, 19.062], [6.021, 8.345, 20.672], [5.981, 6.599, 22.63], [3.425, 2.783, 17.282], [10.002, 3.279, 19.023], [5.977, 3.101, 22.628], [2.022, 4.854, 22.26], [1.071, 5.598, 14.58], [0.77, 1.347, 20.672], [5.388, 1.566, 11.008], [8.717, 3.466, 17.142], [6.021, 4.848, 20.672], [1.494, 6.602, 16.894], [0.771, 4.847, 20.674], [7.221, 2.877, 18.431], [4.684, 1.218, 16.865], [3.169, -0.396, 22.678], [8.742, 1.346, 20.864], [7.619, 5.132, 17.515], [0.731, 6.598, 22.635], [0.727, -0.397, 22.629], [7.681, 8.226, 17.529], [6.042, 4.69, 18.495], [9.541, 7.461, 14.278], [9.859, -0.403, 21.154], [2.978, 2.383, 12.547], [5.506, 3.001, 10.69], [1.219, 4.5, 15.675], [1.862, 7.477, 13.226], [7.503, 5.372, 11.97], [4.789, 0.803, 12.651], [4.456, -0.216, 14.56], [2.138, 1.059, 17.233], [6.274, 9.935, 12.416], [6.328, -0.062, 15.073], [1.981, 1.208, 12.318], [0.563, 0.942, 11.987], [4.058, 4.67, 15.439], [7.004, 3.846, 12.96], [9.302, 5.919, 11.545], [7.138, 0.496, 16.731], [7.61, 9.015, 14.811], [2.489, 8.693, 11.837], [3.631, 6.07, 14.788], [2.614, 3.795, 15.757]]}, "run_times": ["melt and quench of 2 cells with the learned potential PET-MAD, 64 runs (164 atoms): 2,167 to 7,486 s each on 4 vCPUs (AMD EPYC, Intel Xeon).", "r²SCAN relaxation, 128 runs (164 atoms): 135 to 988 s each on 16 vCPUs (AMD EPYC, Intel Xeon).", "HSE06 single point, 4 runs (164 atoms): 730 to 1,393 s each on 16 vCPUs (AMD EPYC, Intel Xeon)."]}